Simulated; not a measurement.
{"material": "amorphous Sr₀.₇Ga₀.₃O₁.₁₅ on Ge", "family": "amorphous insulators on silicon, germanium and other cubic channels", "design": {"channel": "Ge", "host": "Sr", "guest": "Ga", "share": 0.3, "nitrogen": 0}, "what": "one periodic stack of amorphous Sr₀.₇Ga₀.₃O₁.₁₅ and Ge(001), with two interfaces", "formula": "Ga18Sr42Ge88O85", "method": "A stack is periodic, with two abrupt interfaces on Ge(001), and has no native oxide, interlayer, hydrogen or fixed charge. The insulator has just enough extra anions to take the electrons of the faces' cut bonds. The insulator was melted and quenched between the faces by the learned potential PET-MAD, with every mass set to 25 u, under restraints that keep the channel whole, its back bonds free of anions, the anions apart and the film unpolarised. Then r²SCAN relaxed it for up to about eight steps at one k-point, with the channel's inner planes held, and lined up the two sides by the potentials at their atoms. The insulator's edges are medians over 6 cells of the glass alone, which PET-MAD quenched and r²SCAN relaxed. They are from PBE0 with 1/ε∞ of exact exchange, in one snapshot of PET-MAD's zero-point and 300 K vibrations. The channel's edges are HSE06's at r²SCAN's lattice, with the valence edge raised as spin–orbit coupling raises r²SCAN's. The code is our DFT code, but for the channel's lattice and spin–orbit shift and the glass's ε∞, which are VASP's.", "check_against_measurements": {"summary": "This method failed its check, against internal photoemission from one group on 12 channels and photoemission from seven groups on silicon. Between channels, a change in the insulator's conduction edge over the channel's valence edge was 0.68 eV off (root mean square), where 0.5 was allowed and predicting no change gives 0.70. A change of insulator was 0.69 eV off for electrons, against 0.64, and 0.87 for holes, against 0.92. Without silica, both were about twice as far off as predicting no change. Against internal photoemission, the conduction edges of insulators other than silica lay 0.5 eV too low on silicon, on average, and 0.5 eV too high on germanium. Barriers for holes were 0.7 eV too high on average, and Al₂O₃'s and HfO₂'s on silicon 0.9 to 2.3 eV too high. Nine of the alloy channels weren't compared, SiGe among them. The channel's gap, which the barrier for electrons subtracts, is unchecked, as are the density, the permittivity and the bonds.", "properties": {}}, "caveats": ["The potential feels no long-range field, and it sets where the ions near the interface end up, and so the interface's dipole. Melting eight pairs again in r²SCAN moved their mean barriers by up to 0.7 eV, and the standard errors leave that out.", "A stack has a gap if r²SCAN gives it over 0.3 eV at its one k-point. The others are averaged in, and the mean is unsound if they are the majority.", "By our own rule, a cell is partly crystallised if its cations' strongest Bragg peak is over half a perfect crystal's. Glassy ones have 0.15 to 0.4 of it, and some lie between.", "The hybrid's gaps of these glasses can miss those of real films by about 2 eV either way. Silica's is 9.9 eV against a measured 8.9 (Afanas'ev and Stesmans, 2000)."], "this_stack": {"electron_barrier_ev": 1.223, "hole_barrier_ev": 3.155, "r2scan_gap_at_one_k_point_ev": 0.903}, "mean_of_all_stacks": {"electron_barrier_ev": 1.723, "hole_barrier_ev": 2.655, "percent_with_a_gap": 100.0}, "partly_crystallised": false, "strongest_bragg_peak_of_the_cations": 0.183, "mean_atom_of_the_channel_faces": {"bonds_to_insulator_anions": 2.188, "bonds_to_insulator_cations": 0.0, "bonds_along_the_face": 0.0, "share_with_under_four_bonds": 0.0}, "largest_force_left_ev_angstrom": 0.048, "quench_ps": 13.8, "structure_from_learned_potential": {"lattice_angstrom": [[11.361, 0.0, 0.0], [0.0, 11.361, 0.0], [0.0, 0.0, 35.86]], "sites_fractional": [["Ge", 0.9833, 0.9876, 0.3973], ["Ge", 0.2705, 0.2703, 0.3979], ["Ge", 0.0231, 0.511, 0.3992], ["Ge", 0.2667, 0.773, 0.3949], ["Ge", 0.4986, 0.011, 0.3977], ["Ge", 0.7354, 0.2287, 0.3959], ["Ge", 0.4772, 0.4819, 0.3964], ["Ge", 0.766, 0.7654, 0.393], ["Ge", 0.1284, 0.3759, 0.3577], ["Ge", 0.376, 0.1312, 0.3571], ["Ge", 0.1232, 0.8795, 0.3571], ["Ge", 0.3688, 0.6228, 0.3568], ["Ge", 0.6263, 0.3761, 0.3582], ["Ge", 0.8779, 0.1263, 0.3563], ["Ge", 0.6215, 0.8804, 0.3569], ["Ge", 0.8843, 0.6225, 0.358], ["Ge", 0.0032, 0.252, 0.318], ["Ge", 0.2508, 0.0039, 0.3181], ["Ge", 0.0013, 0.7509, 0.3175], ["Ge", 0.2478, 0.4988, 0.3169], ["Ge", 0.5022, 0.2524, 0.3174], ["Ge", 0.7509, 0.0006, 0.3173], ["Ge", 0.4997, 0.7487, 0.3182], ["Ge", 0.7524, 0.5016, 0.3186], ["Ge", 0.125, 0.125, 0.2772], ["Ge", 0.375, 0.375, 0.2772], ["Ge", 0.125, 0.625, 0.2772], ["Ge", 0.375, 0.875, 0.2772], ["Ge", 0.625, 0.125, 0.2772], ["Ge", 0.875, 0.375, 0.2772], ["Ge", 0.625, 0.625, 0.2772], ["Ge", 0.875, 0.875, 0.2772], ["Ge", 0.0, 0.0, 0.2376], ["Ge", 0.25, 0.25, 0.2376], ["Ge", 0.0, 0.5, 0.2376], ["Ge", 0.25, 0.75, 0.2376], ["Ge", 0.5, 0.0, 0.2376], ["Ge", 0.75, 0.25, 0.2376], ["Ge", 0.5, 0.5, 0.2376], ["Ge", 0.75, 0.75, 0.2376], ["Ge", 0.125, 0.375, 0.198], ["Ge", 0.375, 0.125, 0.198], ["Ge", 0.125, 0.875, 0.198], ["Ge", 0.375, 0.625, 0.198], ["Ge", 0.625, 0.375, 0.198], ["Ge", 0.875, 0.125, 0.198], ["Ge", 0.625, 0.875, 0.198], ["Ge", 0.875, 0.625, 0.198], ["Ge", 0.0, 0.25, 0.1584], ["Ge", 0.25, 0.0, 0.1584], ["Ge", 0.0, 0.75, 0.1584], ["Ge", 0.25, 0.5, 0.1584], ["Ge", 0.5, 0.25, 0.1584], ["Ge", 0.75, 0.0, 0.1584], ["Ge", 0.5, 0.75, 0.1584], ["Ge", 0.75, 0.5, 0.1584], ["Ge", 0.125, 0.125, 0.1188], ["Ge", 0.375, 0.375, 0.1188], ["Ge", 0.125, 0.625, 0.1188], ["Ge", 0.375, 0.875, 0.1188], ["Ge", 0.625, 0.125, 0.1188], ["Ge", 0.875, 0.375, 0.1188], ["Ge", 0.625, 0.625, 0.1188], ["Ge", 0.875, 0.875, 0.1188], ["Ge", 0.0003, 0.9976, 0.0782], ["Ge", 0.2473, 0.2555, 0.0783], ["Ge", 0.0005, 0.4976, 0.0765], ["Ge", 0.2527, 0.749, 0.0774], ["Ge", 0.5082, 0.9904, 0.0791], ["Ge", 0.7531, 0.2513, 0.0803], ["Ge", 0.4967, 0.5015, 0.0782], ["Ge", 0.7489, 0.7535, 0.0761], ["Ge", 0.1342, 0.3852, 0.0343], ["Ge", 0.381, 0.1235, 0.0448], ["Ge", 0.124, 0.8686, 0.0377], ["Ge", 0.372, 0.6213, 0.0352], ["Ge", 0.6249, 0.3726, 0.0421], ["Ge", 0.8782, 0.1316, 0.0403], ["Ge", 0.6091, 0.858, 0.0333], ["Ge", 0.8751, 0.6231, 0.0357], ["Ge", 0.0202, 0.2327, 0.9975], ["Ge", 0.2469, 0.0147, 0.0055], ["Ge", 0.021, 0.7277, 0.9941], ["Ge", 0.2449, 0.5203, 0.9842], ["Ge", 0.5207, 0.2266, 0.0045], ["Ge", 0.7323, 0.0198, 0.0056], ["Ge", 0.4865, 0.675, 0.9769], ["Ge", 0.7327, 0.4982, 0.9991], ["O", 0.0382, 0.2818, 0.5263], ["Ga", 0.6598, 0.4827, 0.5383], ["Sr", 0.2569, 0.9001, 0.6979], ["O", 0.7268, 0.0017, 0.8093], ["Ga", 0.1542, 0.6591, 0.4654], ["Sr", 0.0236, 0.9892, 0.9415], ["Ga", 0.4438, 0.3632, 0.7357], ["O", 0.5731, 0.8191, 0.5772], ["O", 0.9555, 0.2813, 0.6199], ["O", 0.5248, 0.5763, 0.5368], ["O", 0.7814, 0.4163, 0.9607], ["O", 0.1334, 0.1208, 0.9895], ["Sr", 0.5045, 0.7686, 0.4472], ["O", 0.6116, 0.3635, 0.5055], ["O", 0.719, 0.9982, 0.517], ["O", 0.5292, 0.5457, 0.4381], ["Ga", 0.994, 0.9275, 0.646], ["O", 0.2069, 0.2214, 0.5946], ["Sr", 0.9136, 0.1339, 0.7938], ["O", 0.4345, 0.32, 0.616], ["Sr", 0.8539, 0.5636, 0.8482], ["Sr", 0.4516, 0.7803, 0.6368], ["Sr", 0.5701, 0.6272, 0.727], ["Sr", 0.1246, 0.4805, 0.8076], ["O", 0.0812, 0.5461, 0.6932], ["O", 0.1987, 0.0685, 0.5242], ["Ga", 0.5807, 0.9376, 0.5377], ["Ga", 0.0769, 0.1816, 0.6247], ["Sr", 0.5682, 0.7513, 0.8609], ["Sr", 0.8982, 0.9934, 0.5644], ["Sr", 0.2782, 0.2318, 0.9392], ["O", 0.9479, 0.4448, 0.4357], ["O", 0.5775, 0.4143, 0.7605], ["O", 0.3082, 0.4143, 0.7629], ["O", 0.9896, 0.2352, 0.948], ["O", 0.3718, 0.9809, 0.645], ["Ga", 0.7638, 0.9608, 0.858], ["Sr", 0.0273, 0.2049, 0.8742], ["O", 0.2986, 0.6017, 0.8282], ["O", 0.2469, 0.9833, 0.8081], ["O", 0.4328, 0.2015, 0.7294], ["O", 0.5252, 0.7699, 0.9403], ["Ga", 0.0183, 0.1242, 0.7092], ["Sr", 0.3522, 0.1884, 0.6659], ["O", 0.8116, 0.9935, 0.9637], ["O", 0.8806, 0.8022, 0.5402], ["O", 0.1432, 0.5905, 0.4185], ["O", 0.1275, 0.6274, 0.9742], ["O", 0.8096, 0.5534, 0.5241], ["Sr", 0.7696, 0.1882, 0.9287], ["O", 0.3795, 0.3723, 0.4179], ["O", 0.8817, 0.5887, 0.6333], ["Sr", 0.2761, 0.5661, 0.7149], ["Sr", 0.4045, 0.4459, 0.4884], ["Ga", 0.3039, 0.3596, 0.5891], ["O", 0.8064, 0.7859, 0.8558], ["Sr", 0.7727, 0.8042, 0.7858], ["Sr", 0.7477, 0.4927, 0.4553], ["O", 0.7507, 0.4819, 0.6943], ["Sr", 0.0855, 0.6323, 0.6318], ["Sr", 0.2508, 0.0092, 0.4628], ["Ga", 0.4698, 0.7244, 0.5471], ["O", 0.2397, 0.5049, 0.5932], ["Sr", 0.9237, 0.4088, 0.5697], ["O", 0.2511, 0.7791, 0.4457], ["Sr", 0.3551, 0.7794, 0.7986], ["O", 0.4418, 0.2413, 0.8168], ["O", 0.6066, 0.2476, 0.8847], ["O", 0.0526, 0.6071, 0.5596], ["O", 0.8828, 0.05, 0.8789], ["Ga", 0.9444, 0.6627, 0.5255], ["O", 0.3809, 0.3799, 0.885], ["O", 0.6498, 0.9302, 0.8925], ["O", 0.0611, 0.0254, 0.6098], ["O", 0.0129, 0.024, 0.4442], ["Sr", 0.7609, 0.7132, 0.5904], ["O", 0.3526, 0.118, 0.8841], ["O", 0.8525, 0.8853, 0.6217], ["Sr", 0.7412, 0.9065, 0.6756], ["O", 0.5685, 0.7186, 0.7922], ["O", 0.0933, 0.8161, 0.6635], ["O", 0.8574, 0.3483, 0.8829], ["O", 0.1303, 0.9889, 0.8827], ["O", 0.9232, 0.575, 0.7848], ["O", 0.4611, 0.2864, 0.9641], ["O", 0.3919, 0.8682, 0.3946], ["Sr", 0.8558, 0.8669, 0.4746], ["O", 0.2462, 0.59, 0.5025], ["Ga", 0.7844, 0.6253, 0.6729], ["O", 0.207, 0.2101, 0.4378], ["O", 0.0068, 0.7018, 0.4802], ["O", 0.3997, 0.7371, 0.7003], ["Sr", 0.7461, 0.8062, 0.9392], ["O", 0.4888, 0.0619, 0.5497], ["O", 0.0475, 0.5739, 0.8743], ["O", 0.7931, 0.7394, 0.7123], ["O", 0.0825, 0.2649, 0.8152], ["O", 0.6929, 0.4145, 0.583], ["O", 0.1264, 0.0552, 0.7421], ["O", 0.4426, 0.454, 0.6926], ["Ga", 0.1808, 0.2202, 0.5382], ["Sr", 0.4614, 0.4675, 0.8167], ["Sr", 0.4673, 0.9697, 0.9224], ["O", 0.9782, 0.9021, 0.7946], ["O", 0.9203, 0.2348, 0.7307], ["Sr", 0.0214, 0.8189, 0.8567], ["O", 0.9268, 0.0086, 0.6864], ["O", 0.6261, 0.1236, 0.9836], ["O", 0.6426, 0.6827, 0.6514], ["O", 0.3219, 0.3157, 0.5384], ["Sr", 0.5946, 0.1675, 0.7824], ["O", 0.8715, 0.8778, 0.4065], ["O", 0.3209, 0.7315, 0.5698], ["Sr", 0.5526, 0.4361, 0.9239], ["Ga", 0.125, 0.9309, 0.7765], ["O", 0.7235, 0.725, 0.439], ["O", 0.4924, 0.8294, 0.5088], ["O", 0.778, 0.2635, 0.4422], ["Sr", 0.2993, 0.9924, 0.5791], ["Sr", 0.0013, 0.6998, 0.7319], ["Sr", 0.9783, 0.4619, 0.9321], ["O", 0.647, 0.4918, 0.8601], ["Sr", 0.2591, 0.1998, 0.7811], ["Sr", 0.5434, 0.2526, 0.5634], ["Ga", 0.4467, 0.2418, 0.867], ["Sr", 0.9503, 0.3862, 0.6782], ["Sr", 0.2571, 0.5659, 0.8926], ["O", 0.7555, 0.2812, 0.81], ["O", 0.2962, 0.9935, 0.9603], ["O", 0.383, 0.8659, 0.8648], ["Sr", 0.7933, 0.4152, 0.7588], ["O", 0.6282, 0.5935, 0.9737], ["O", 0.6252, 0.1231, 0.4074], ["O", 0.3805, 0.5748, 0.9532], ["Sr", 0.0016, 0.2489, 0.4598], ["O", 0.9609, 0.7829, 0.9522], ["O", 0.1258, 0.1877, 0.6744], ["O", 0.1948, 0.426, 0.9475], ["Ga", 0.7163, 0.3384, 0.8563], ["Sr", 0.6192, 0.148, 0.4753], ["Ga", 0.2184, 0.608, 0.553], ["O", 0.4741, 0.0077, 0.4467], ["Sr", 0.5896, 0.4516, 0.6441], ["Ga", 0.2756, 0.9872, 0.8602], ["O", 0.1839, 0.7946, 0.7546]]}, "structure_after_r2scan": {"lattice_angstrom": [[11.361, 0.0, 0.0], [0.0, 11.361, 0.0], [0.0, 0.0, 35.86]], "sites_fractional": [["Ge", 0.9799, 0.9865, 0.3961], ["Ge", 0.2678, 0.2706, 0.397], ["Ge", 0.018, 0.5105, 0.3982], ["Ge", 0.264, 0.7727, 0.3945], ["Ge", 0.4975, 0.0106, 0.3969], ["Ge", 0.7326, 0.2284, 0.3947], ["Ge", 0.4751, 0.4833, 0.3953], ["Ge", 0.7634, 0.7665, 0.3926], ["Ge", 0.1256, 0.3766, 0.3573], ["Ge", 0.3747, 0.131, 0.357], ["Ge", 0.1215, 0.879, 0.3569], ["Ge", 0.3663, 0.6233, 0.3566], ["Ge", 0.6248, 0.3772, 0.3577], ["Ge", 0.8766, 0.1273, 0.3558], ["Ge", 0.6192, 0.8799, 0.3569], ["Ge", 0.8817, 0.6242, 0.3577], ["Ge", 0.0025, 0.2514, 0.317], ["Ge", 0.2503, 0.0032, 0.3176], ["Ge", 0.0006, 0.7508, 0.3168], ["Ge", 0.247, 0.4985, 0.3163], ["Ge", 0.5011, 0.2517, 0.3169], ["Ge", 0.7498, 0.9994, 0.3169], ["Ge", 0.4987, 0.7485, 0.3177], ["Ge", 0.7519, 0.5015, 0.3178], ["Ge", 0.125, 0.125, 0.2772], ["Ge", 0.375, 0.375, 0.2772], ["Ge", 0.125, 0.625, 0.2772], ["Ge", 0.375, 0.875, 0.2772], ["Ge", 0.625, 0.125, 0.2772], ["Ge", 0.875, 0.375, 0.2772], ["Ge", 0.625, 0.625, 0.2772], ["Ge", 0.875, 0.875, 0.2772], ["Ge", 0.0, 0.0, 0.2376], ["Ge", 0.25, 0.25, 0.2376], ["Ge", 0.0, 0.5, 0.2376], ["Ge", 0.25, 0.75, 0.2376], ["Ge", 0.5, 0.0, 0.2376], ["Ge", 0.75, 0.25, 0.2376], ["Ge", 0.5, 0.5, 0.2376], ["Ge", 0.75, 0.75, 0.2376], ["Ge", 0.125, 0.375, 0.198], ["Ge", 0.375, 0.125, 0.198], ["Ge", 0.125, 0.875, 0.198], ["Ge", 0.375, 0.625, 0.198], ["Ge", 0.625, 0.375, 0.198], ["Ge", 0.875, 0.125, 0.198], ["Ge", 0.625, 0.875, 0.198], ["Ge", 0.875, 0.625, 0.198], ["Ge", 0.0, 0.25, 0.1584], ["Ge", 0.25, 0.0, 0.1584], ["Ge", 0.0, 0.75, 0.1584], ["Ge", 0.25, 0.5, 0.1584], ["Ge", 0.5, 0.25, 0.1584], ["Ge", 0.75, 0.0, 0.1584], ["Ge", 0.5, 0.75, 0.1584], ["Ge", 0.75, 0.5, 0.1584], ["Ge", 0.125, 0.125, 0.1188], ["Ge", 0.375, 0.375, 0.1188], ["Ge", 0.125, 0.625, 0.1188], ["Ge", 0.375, 0.875, 0.1188], ["Ge", 0.625, 0.125, 0.1188], ["Ge", 0.875, 0.375, 0.1188], ["Ge", 0.625, 0.625, 0.1188], ["Ge", 0.875, 0.875, 0.1188], ["Ge", 0.9992, 0.9976, 0.0791], ["Ge", 0.247, 0.2544, 0.0788], ["Ge", 0.0006, 0.4971, 0.0774], ["Ge", 0.2519, 0.7488, 0.0781], ["Ge", 0.5095, 0.989, 0.0793], ["Ge", 0.7519, 0.2518, 0.0808], ["Ge", 0.4952, 0.5025, 0.079], ["Ge", 0.7479, 0.753, 0.0763], ["Ge", 0.131, 0.3826, 0.035], ["Ge", 0.381, 0.1217, 0.0454], ["Ge", 0.119, 0.8659, 0.0385], ["Ge", 0.3686, 0.6197, 0.0359], ["Ge", 0.6198, 0.3705, 0.0427], ["Ge", 0.8749, 0.1285, 0.0414], ["Ge", 0.6081, 0.8553, 0.0329], ["Ge", 0.8709, 0.6178, 0.0363], ["Ge", 0.0171, 0.229, 0.9999], ["Ge", 0.2443, 0.0116, 0.0078], ["Ge", 0.0159, 0.7212, 0.9949], ["Ge", 0.2405, 0.5157, 0.9861], ["Ge", 0.5184, 0.2234, 0.0046], ["Ge", 0.7329, 0.0158, 0.0062], ["Ge", 0.4824, 0.6688, 0.9772], ["Ge", 0.7271, 0.4929, 0.9994], ["O", 0.0294, 0.2785, 0.5245], ["Ga", 0.6462, 0.4834, 0.5359], ["Sr", 0.2422, 0.8902, 0.6969], ["O", 0.6973, 0.9902, 0.8061], ["Ga", 0.1455, 0.6591, 0.4645], ["Sr", 0.0336, 0.9826, 0.9483], ["Ga", 0.43, 0.3561, 0.7355], ["O", 0.5597, 0.8121, 0.5759], ["O", 0.9353, 0.2736, 0.6171], ["O", 0.5124, 0.5785, 0.5322], ["O", 0.7704, 0.4079, 0.961], ["O", 0.1361, 0.1243, 0.9928], ["Sr", 0.5011, 0.7707, 0.4474], ["O", 0.6003, 0.362, 0.5038], ["O", 0.7044, 0.9962, 0.5171], ["O", 0.5238, 0.5474, 0.4374], ["Ga", 0.9783, 0.9228, 0.6454], ["O", 0.1905, 0.2184, 0.5933], ["Sr", 0.8956, 0.1302, 0.7934], ["O", 0.4176, 0.3162, 0.6162], ["Sr", 0.8478, 0.5628, 0.8515], ["Sr", 0.4372, 0.7742, 0.6353], ["Sr", 0.5494, 0.6188, 0.7263], ["Sr", 0.111, 0.4713, 0.8099], ["O", 0.0612, 0.5397, 0.6931], ["O", 0.1972, 0.0681, 0.5225], ["Ga", 0.5659, 0.9364, 0.5378], ["Ga", 0.0591, 0.1766, 0.6227], ["Sr", 0.5524, 0.7475, 0.8621], ["Sr", 0.8738, 0.9883, 0.5653], ["Sr", 0.2716, 0.2264, 0.9401], ["O", 0.9428, 0.4449, 0.435], ["O", 0.563, 0.4065, 0.7606], ["O", 0.2951, 0.408, 0.7626], ["O", 0.983, 0.2274, 0.9506], ["O", 0.3547, 0.974, 0.6448], ["Ga", 0.7393, 0.9593, 0.8549], ["Sr", 0.0145, 0.2075, 0.8743], ["O", 0.2859, 0.5938, 0.8303], ["O", 0.2147, 0.9754, 0.8115], ["O", 0.4205, 0.1943, 0.7288], ["O", 0.5179, 0.7595, 0.9388], ["Ga", 0.0067, 0.1205, 0.7082], ["Sr", 0.3354, 0.1808, 0.6654], ["O", 0.8104, 0.9914, 0.9635], ["O", 0.8658, 0.7984, 0.5401], ["O", 0.138, 0.5898, 0.4179], ["O", 0.1238, 0.6236, 0.9748], ["O", 0.7979, 0.5508, 0.5224], ["Sr", 0.7598, 0.1848, 0.9301], ["O", 0.3772, 0.3733, 0.4161], ["O", 0.8647, 0.584, 0.6339], ["Sr", 0.258, 0.5552, 0.7136], ["Sr", 0.3925, 0.4452, 0.4858], ["Ga", 0.2877, 0.3561, 0.589], ["O", 0.7895, 0.7851, 0.8549], ["Sr", 0.7521, 0.7893, 0.7855], ["Sr", 0.7418, 0.4922, 0.4533], ["O", 0.7341, 0.475, 0.6945], ["Sr", 0.0674, 0.6274, 0.6317], ["Sr", 0.2499, 0.0072, 0.4611], ["Ga", 0.4537, 0.7231, 0.5452], ["O", 0.2216, 0.5004, 0.5932], ["Sr", 0.9124, 0.4035, 0.5666], ["O", 0.2457, 0.7771, 0.4454], ["Sr", 0.3338, 0.7722, 0.8012], ["O", 0.4252, 0.2356, 0.8171], ["O", 0.5963, 0.2415, 0.8843], ["O", 0.0374, 0.6031, 0.559], ["O", 0.8731, 0.0433, 0.8678], ["Ga", 0.9315, 0.6611, 0.5244], ["O", 0.3725, 0.3737, 0.8858], ["O", 0.6379, 0.9318, 0.8929], ["O", 0.0441, 0.0196, 0.6087], ["O", 0.0123, 0.0235, 0.4429], ["Sr", 0.7454, 0.7049, 0.5901], ["O", 0.3476, 0.112, 0.8855], ["O", 0.8351, 0.8789, 0.6224], ["Sr", 0.7293, 0.9014, 0.6773], ["O", 0.5463, 0.7073, 0.7926], ["O", 0.0756, 0.8105, 0.6635], ["O", 0.8415, 0.3366, 0.8846], ["O", 0.1215, 0.0039, 0.8875], ["O", 0.904, 0.5747, 0.7867], ["O", 0.4596, 0.2766, 0.9632], ["O", 0.3876, 0.8696, 0.3956], ["Sr", 0.8521, 0.8693, 0.474], ["O", 0.2324, 0.5856, 0.5022], ["Ga", 0.7671, 0.6187, 0.6733], ["O", 0.208, 0.2121, 0.4378], ["O", 0.9991, 0.7043, 0.4802], ["O", 0.3805, 0.7255, 0.6981], ["Sr", 0.74, 0.807, 0.9395], ["O", 0.4796, 0.0588, 0.5545], ["O", 0.0424, 0.5193, 0.8749], ["O", 0.7764, 0.731, 0.7129], ["O", 0.0674, 0.2561, 0.8139], ["O", 0.6732, 0.4203, 0.5817], ["O", 0.1202, 0.0494, 0.7392], ["O", 0.429, 0.4478, 0.6928], ["Ga", 0.1718, 0.2177, 0.5367], ["Sr", 0.4501, 0.4635, 0.817], ["Sr", 0.4554, 0.9617, 0.9244], ["O", 0.9561, 0.9046, 0.7893], ["O", 0.9084, 0.2299, 0.73], ["Sr", 0.995, 0.8674, 0.8541], ["O", 0.9132, 0.0058, 0.6858], ["O", 0.6256, 0.1206, 0.9853], ["O", 0.6258, 0.6755, 0.6517], ["O", 0.3111, 0.3166, 0.5382], ["Sr", 0.5781, 0.1649, 0.7821], ["O", 0.8661, 0.8804, 0.4062], ["O", 0.3073, 0.7249, 0.5696], ["Sr", 0.5453, 0.4314, 0.9243], ["Ga", 0.1075, 0.9275, 0.774], ["O", 0.7199, 0.7268, 0.4386], ["O", 0.4687, 0.836, 0.5088], ["O", 0.7745, 0.2633, 0.4411], ["Sr", 0.287, 0.9864, 0.5782], ["Sr", 0.9849, 0.6936, 0.7329], ["Sr", 0.9717, 0.4483, 0.9351], ["O", 0.6394, 0.4865, 0.8598], ["Sr", 0.2437, 0.1942, 0.7808], ["Sr", 0.5238, 0.2553, 0.5618], ["Ga", 0.4375, 0.2361, 0.8673], ["Sr", 0.9318, 0.3788, 0.6766], ["Sr", 0.2454, 0.5525, 0.8946], ["O", 0.7412, 0.2749, 0.8097], ["O", 0.281, 0.9835, 0.9616], ["O", 0.3674, 0.8639, 0.8658], ["Sr", 0.7791, 0.413, 0.7595], ["O", 0.625, 0.5898, 0.974], ["O", 0.625, 0.1205, 0.4061], ["O", 0.3764, 0.5655, 0.9547], ["Sr", 0.9986, 0.2475, 0.4574], ["O", 0.9545, 0.7779, 0.9533], ["O", 0.108, 0.1878, 0.6724], ["O", 0.19, 0.4185, 0.9501], ["Ga", 0.7052, 0.3323, 0.8563], ["Sr", 0.6167, 0.15, 0.4737], ["Ga", 0.2033, 0.6027, 0.5526], ["O", 0.4746, 0.0084, 0.4462], ["Sr", 0.5741, 0.4461, 0.6439], ["Ga", 0.2629, 0.9878, 0.8624], ["O", 0.1688, 0.7894, 0.7549]]}, "definitions": "The barrier for holes is the channel's valence edge less the insulator's, and that for electrons is the insulator's conduction edge less the channel's. By our own rule, the glass's valence edge passes over one filled level for every 20 anions, which in oxides usually puts it 0.2 to 0.7 eV under the highest, and with nitrogen can put it further. Its conduction edge passes over up to as many empty levels that are spread over fewer than ten atoms.", "run_times": ["r²SCAN and HSE06 on the channel's crystal in our DFT code (8 atoms): 44 s on 16 vCPUs (Intel Xeon).", "melt, quench and vibrations of the glass with PET-MAD, 6 runs (101 atoms): 929 to 975 s each on 4 vCPUs (Intel Xeon).", "r²SCAN relaxation of the glass in our DFT code, 6 runs (101 atoms): 271 to 948 s each on 16 vCPUs (Intel Xeon).", "levels of the glass in our DFT code, once with HSE06 and twice with dielectric-dependent PBE0, 6 runs (101 atoms): 390 to 1,043 s each on 16 vCPUs (Intel Xeon).", "melt and quench of the insulator on the channel with PET-MAD, 10 runs (233 atoms): 810 to 2,174 s each on 16 vCPUs (AMD EPYC).", "r²SCAN relaxation of the stack in our DFT code, 10 runs (233 atoms): 256 to 824 s each on 16 vCPUs (AMD EPYC, Intel Xeon)."]}